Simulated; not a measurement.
{"formula": "La4Ni5Cu2", "space_group": "P2/m", "property": "orbital make-up of the electronic states", "method": {"name": "r²SCAN, with Löwdin's projections of the states", "program": "our DFT code", "known_error": "In our tests on 61 crystals, our DFT code and VASP agreed within 0.05 eV on a centre and 1 point on a share nine times in ten, but another choice of orbitals often changes a share by 10 to 60% of itself, and typically moves a centre by 0.1 eV, or by 0.3 for an early metal's d and 0.7 for a metal's p."}, "notes": ["Our DFT code projects the states on free atoms' orbitals, made orthogonal by Löwdin's method, and our own script averages over energy, so counts and shares are approximate.", "A shell's centre is the mean energy of the middle 80% of its filled states, over all its element's atoms, and its marks are the means around their 10% and 90% points. Its count includes its share of the bonds, so a formally empty shell has one too.", "Energies are from the Fermi level, and states are counted down to −12 eV, or −17 for La 5d. A shell may have gaps between its marks, so its centre is a mean and needn't be a level. Weight in a distant band can pull a mark far out, and the centre too.", "Densities of states are of both spins, and are converged to about 5%, except beside narrow peaks and in dips. Those at the Fermi level are averaged over about 0.1 eV, so beside a steep edge they take in its tail.", "The rest of the states lies in shells that aren't named, such as most elements' outer s, or in no orbital, as between the atoms. Most metals' empty p shells aren't projected on, so their neighbours' counts and shares take in part of that weight.", "The d shell of La is wide enough to take in part of the neighbours' states, so its weight in the filled states and at the Fermi level can be too high.", "The f shell of La is empty in the free atom, so its count is mixed in from other states, and its weight in the filled states and at the Fermi level depends much on the projection."], "structure": {"cell": {"a": 6.806, "b": 4.003, "c": 7.967, "beta": 90.17}, "sites": [["La", "2m", 0.2237, 0, 0.608], ["La", "2m", 0.2642, 0, 0.1032], ["Ni", "1b", 0, 0.5, 0], ["Ni", "2n", 0.0543, 0.5, 0.3033], ["Ni", "2n", 0.297, 0.5, 0.834], ["Cu", "2n", 0.4183, 0.5, 0.3555]], "relaxed_in": "r²SCAN", "starting_structure": "a calculated one from the Alexandria database"}, "values": {"filled_shells": {"La 5d": {"electrons_per_atom": 2.4, "centre_eV": -2.39, "lower_mark_eV": -4.2, "upper_mark_eV": -0.5}, "La 4f": {"electrons_per_atom": 0.2, "centre_eV": -1.73, "lower_mark_eV": -3.1, "upper_mark_eV": -0.4}, "Ni 3d": {"electrons_per_atom": 8.9, "centre_eV": -1.85, "lower_mark_eV": -2.9, "upper_mark_eV": -1.0}, "Cu 3d": {"electrons_per_atom": 9.7, "centre_eV": -3.17, "lower_mark_eV": -3.7, "upper_mark_eV": -2.2}}, "states_at_the_fermi_level_per_eV_per_atom": 0.47, "mean_states_per_eV_per_atom_in_ranges_from_the_fermi_level": {"−1.5 to 0 eV": 1.18, "−0.3 to 0 eV": 0.55, "0 to 0.3 eV": 0.45, "0 to 1.5 eV": 0.8}, "shares_at_the_fermi_level_percent": {"La 5d": 35, "Ni 3d": 34, "La 4f": 4, "Cu 3d": 2, "the rest": 24}, "states_at_the_fermi_level_per_eV_per_atom_of_its_element": {"La 5d": 0.46, "La 4f": 0.058, "Ni 3d": 0.35, "Cu 3d": 0.059}}, "ground_state": {"method": "r²SCAN", "program": "our DFT code", "energy_above_hull_meV_per_atom": 39, "magnetic_order": "none"}, "notes_on_the_results": {"notes": ["Within 1.5 eV of the Fermi level the density of states, per eV and atom and averaged over about 0.1 eV, is highest (2.48) at −1.30 eV. Within 1.5 eV of the Fermi level it is lowest (0.44) at +0.15 eV."]}, "run_times": {"this_property": ["Our DFT code, r²SCAN single point with density of states (11 atoms, 225 k-points, 1,440-point k-mesh for the density of states): 64 s on 16 vCPUs (AMD EPYC)."]}}